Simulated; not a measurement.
{"formula": "Y2CoIr4Si3", "space_group": "P-4m2", "property": "Mössbauer parameters", "of": {"nucleus": "193Ir"}, "method": {"name": "r²SCAN", "program": "dft", "known_error": "These runs use the DFT code's usual PAW data, as the ground state did."}, "notes": ["The hyperfine field rests on the calculated magnetic order, leaves out its orbital and dipolar parts, which can be as large, and isn't given as a value. It has hardly been tested at this nucleus, and may be several times off.", "Spin–orbit coupling is left out, which can move the gradients at and beside Ir. In our tests it moved some heavy elements' by next to nothing, and Bi's in Bi₂Se₃ by over half.", "The gradients are those of the magnetic state, whose order, uneven filling of the orbitals or slight distortion can give a site a gradient or an asymmetry that the structure's symmetry forbids.", "The remaining notes are on the crystal's structure and ground state.", "r²SCAN puts the magnetic metals Cr, Fe and Co too low in energy beside many of their compounds, so one that has been made can seem unstable, most of all where that element is among its competing phases.", "r²SCAN can give a metal moments that are too large, or that the real one lacks, and can choose the wrong order."], "caution": "The crystal's structure or ground state is in some doubt; see the notes after the results.", "structure": {"cell": {"a": 4.088, "c": 9.892}, "sites": [["Y", "2g", 0, 0.5, 0.2478], ["Co", "1a", 0, 0, 0], ["Ir", "1c", 0.5, 0.5, 0.5], ["Ir", "1d", 0, 0, 0.5], ["Ir", "2g", 0, 0.5, 0.8681], ["Si", "1b", 0.5, 0.5, 0], ["Si", "2g", 0, 0.5, 0.6299]], "relaxed_in": "r²SCAN", "starting_structure": "a calculated one from the Alexandria database"}, "values": {"sites": {"Ir1": {"isomer_shift_mm_per_s": 0.07, "quadrupole_splitting_mm_per_s": 2.01, "Vzz_1e21_V_per_m2": 13.0, "asymmetry": 0, "Vzz_axis": "along c", "contact_hyperfine_field_T": null}, "Ir2": {"isomer_shift_mm_per_s": 0.03, "quadrupole_splitting_mm_per_s": 2.25, "Vzz_1e21_V_per_m2": 14.6, "asymmetry": 0, "Vzz_axis": "along c", "contact_hyperfine_field_T": null}, "Ir3": {"isomer_shift_mm_per_s": 1.43, "quadrupole_splitting_mm_per_s": 2.36, "Vzz_1e21_V_per_m2": 15.3, "asymmetry": 0.05, "Vzz_axis": "at right angles to c", "contact_hyperfine_field_T": null}}, "mean_isomer_shift_mm_per_s": 0.74}, "ground_state": {"method": "r²SCAN", "program": "dft", "energy_above_hull_meV_per_atom": 26, "magnetic_order": "ferromagnetic", "kind_of_order_is_decided_in_this_method": false}, "notes_on_the_results": {"notes": ["The parameters are for atoms at rest. Velocities are for the γ ray of 73 keV. The splitting has the sign of eQVzz, for the ground level's tabulated quadrupole moment Q of +751 mb (Stone, IAEA, INDC(NDS)-0833, 2021). A site's number counts its element's sites in the structure's order.", "At Ir1 the calculation gives a contact hyperfine field of −2.9 T, counted as positive along the crystal's net spin moment.", "At Ir2 the calculation gives a contact hyperfine field of +2.8 T, counted as positive along the crystal's net spin moment.", "At Ir3 the calculation gives a contact hyperfine field of +15.0 T, counted as positive along the crystal's net spin moment.", "By Löwdin's projections in the DFT code, Ir1's d orbitals hold 8.11 electrons, and dxy + dx²−y² − (dxz + dyz)/2 − dz² is −0.19, with z along the axis of Vzz; Ir2's d orbitals hold 8.12 electrons, and dxy + dx²−y² − (dxz + dyz)/2 − dz² is −0.19, with z along the axis of Vzz; Ir3's d orbitals hold 8.17 electrons, and dxy + dx²−y² − (dxz + dyz)/2 − dz² is −0.04, with z along the axis of Vzz. These counts move charge from anions to cations, so they compare only between sites with like neighbours, and to about 0.03 electron. A positive imbalance makes Vzz more positive, but uneven p orbitals, which aren't counted, often outweigh it.", "The isomer shift is against Ir metal, from the density at the nucleus by a straight line that is fitted to the measured shifts of 7 sites. So few sites make the known error itself unsure, and five of them are complex ions, which we calculated in salts of our own choice.", "The remaining notes are on the crystal's structure and ground state.", "The magnetic order is undecided, since the lowest states are too close to rank with confidence."]}, "run_times": {"this_property": ["r²SCAN single point with electric field gradients (10 atoms, 2,352 k-points, spin-polarised): 84 s on 16 vCPUs (Intel Xeon).", "r²SCAN single point with electric field gradients on a coarser k-mesh as a check (10 atoms, 1,152 k-points, spin-polarised): 2.7 min on 4 vCPUs (Intel Xeon).", "r²SCAN single point (10 atoms, 576 k-points, spin-polarised): 35 s on 16 vCPUs (AMD EPYC).", "Together these used 43 vCPU-minutes."]}}